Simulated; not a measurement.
{"formula": "Ba2Pt6SnP", "space_group": "C2/m", "property": "Bader charges", "method": {"name": "r²SCAN, with Bader's analysis of the density", "program": "our DFT code", "known_error": "In our tests on over 100 crystals, our DFT code's and VASP's mean charges of an element differed by 0.01 e in the median, and by about 0.3 e at most, in perchlorates, where our DFT code's match a calculation with all the electrons."}, "notes": ["A Bader charge is not an oxidation state: in a salt it's usually smaller, and in an alloy it also counts how the atoms share the space.", "Our own script averages the atoms' charges, and gives any maximum of the density on a bond between two like atoms of a non-metal or metalloid to those atoms.", "Electrons between the atoms, as in an electride, count as an atom's unless the density has a maximum there.", "The values leave out spin–orbit coupling."], "structure": {"cell": {"a": 11.906, "b": 5.785, "c": 7.999, "beta": 126.23}, "sites": [["Ba", "4i", 0.2597, 0, 0.8236], ["Pt", "4i", 0.255, 0, 0.3587], ["Pt", "8j", 0.0414, 0.2459, 0.3141], ["Sn", "2a", 0, 0, 0], ["P", "2d", 0, 0.5, 0.5]], "relaxed_in": "r²SCAN", "starting_structure": "a calculated one from the Alexandria database"}, "values": {"mean_charges_e": {"Ba": 1.38, "Pt": -0.59, "Sn": 0.66, "P": 0.15}, "mean_basin_volumes_Å3": {"Ba": 25.5, "Pt": 23.0, "Sn": 19.6, "P": 13.4}}, "ground_state": {"method": "r²SCAN", "program": "our DFT code", "energy_above_hull_meV_per_atom": 47, "magnetic_order": "none"}, "run_times": {"this_property": ["Our DFT code, r²SCAN single point with Bader charges (10 atoms, 400 k-points): 23 s on 16 vCPUs (Intel Xeon)."]}}